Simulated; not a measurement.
{"formula": "YNi4As", "space_group": "Cmmm", "property": "Bader charges", "method": {"name": "r²SCAN, with Bader's analysis of the density", "program": "our DFT code", "known_error": "In our tests on over 100 crystals, our DFT code's and VASP's mean charges of an element differed by 0.01 e in the median, and by about 0.3 e at most, in perchlorates, where our DFT code's match a calculation with all the electrons."}, "notes": ["A Bader charge is not an oxidation state: in a salt it's usually smaller, and in an alloy it also counts how the atoms share the space.", "Our own script averages the atoms' charges, and gives any maximum of the density on a bond between two like atoms of a non-metal or metalloid to those atoms.", "Electrons between the atoms, as in an electride, count as an atom's unless the density has a maximum there."], "values": {"mean_charges_e": {"Y": 1.72, "Ni": -0.29, "As": -0.56}, "mean_basin_volumes_Å3": {"Y": 14.2, "Ni": 12.8, "As": 16.8}}, "structure": {"cell": {"a": 5.01, "b": 8.264, "c": 3.97}, "sites": [["Y", "2a", 0, 0, 0], ["Ni", "4f", 0.25, 0.25, 0.5], ["Ni", "4i", 0, 0.3353, 0], ["As", "2c", 0.5, 0, 0.5]], "relaxed_in": "r²SCAN", "starting_structure": "a calculated one, made by putting other elements into a structure from the Materials Project or the Crystallography Open Database and relaxing it with the learned potential PET-OMat"}, "ground_state": {"method": "r²SCAN", "program": "our DFT code", "energy_above_hull_meV_per_atom": 110, "magnetic_order": "none"}, "run_times": {"this_property": ["Our DFT code, r²SCAN single point with Bader charges (6 atoms, 1,100 k-points): 16 s on 4 vCPUs (AMD EPYC)."]}}